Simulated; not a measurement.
{"formula": "Mg3WO6", "space_group": "R-3", "property": "Seebeck coefficient against doping and temperature", "of": {"carriers": "electrons"}, "method": {"name": "Boltzmann equation at a constant relaxation time, on r²SCAN's bands with spin–orbit coupling", "program": "The DFT code and BoltzTraP2 26.3.1"}, "notes": ["BoltzTraP2 interpolated the bands from 104 k-points that symmetry leaves distinct, and misses further points near the edges by about 3 meV.", "Each mass is that of one parabolic band with as many electrons and the same conductivity or Seebeck coefficient.", "The values without an axis are for grains of all orientations side by side.", "While one sign of carrier conducts, the coefficient depends on how the relaxation time changes with energy, and not on its length. The second set of values has scattering in proportion to the density of states, which in doped crystals missed measurements by more, nearly always falling short, and sometimes had the wrong sign.", "Doping only moves the Fermi level in the static crystal's bands, which is crude at 10²¹ per cm³. Phonon drag and polarons are left out, and whether the crystal can be so doped or so heated isn't calculated.", "The remaining notes are on the crystal's structure and ground state.", "In a wide-gap oxide of Ti, V, Nb, Ta, Mo or W, the gap in r²SCAN is typically 0 to 15% below the measured edge of absorption, by our tests.", "With spin–orbit coupling a gap in r²SCAN is usually too narrow, so it needn't be nearer the real one than the gap without."], "caution": "Some of these results are doubtful; see the notes after them.", "values": {"net_doping_per_cm3": [1e+18, 1e+19, 1e+20, 1e+21], "seebeck_coefficient_microvolt_per_K": {"300 K": [-761, -563, -366, -178], "600 K": [-825, -627, -428, -230], "900 K": [-846, -648, -449, -250]}, "seebeck_coefficient_with_scattering_by_density_of_states_microvolt_per_K": {"300 K": [-684, -486, -290, -119], "600 K": [-797, -599, -402, -211], "900 K": [-837, -639, -440, -244]}, "seebeck_coefficient_by_axis_microvolt_per_K": {"a": {"300 K": [-751, -553, -356, -165], "600 K": [-811, -612, -414, -215], "900 K": [-835, -636, -438, -238]}, "c": {"300 K": [-778, -580, -384, -199], "600 K": [-845, -647, -448, -250], "900 K": [-860, -662, -463, -263]}}, "conductivity_over_relaxation_time_1e18_per_ohm_m_s": {"300 K": [0.005, 0.05, 0.49, 4.2], "600 K": [0.003, 0.03, 0.3, 2.8], "900 K": [0.0022, 0.022, 0.22, 2.1]}, "conductivity_over_relaxation_time_by_axis_1e18_per_ohm_m_s": {"a": {"300 K": [0.0049, 0.049, 0.48, 4.0], "600 K": [0.0026, 0.026, 0.26, 2.4], "900 K": [0.0018, 0.018, 0.18, 1.7]}, "c": {"300 K": [0.0053, 0.053, 0.52, 4.6], "600 K": [0.0037, 0.037, 0.37, 3.5], "900 K": [0.003, 0.03, 0.3, 2.9]}}, "fermi_level_above_the_conduction_band_bottom_eV": {"300 K": [-0.17, -0.11, -0.05, 0.02], "600 K": [-0.4, -0.29, -0.17, -0.04], "900 K": [-0.65, -0.47, -0.29, -0.11]}, "conductivity_mass_in_electron_masses": {"300 K": [5.6, 5.6, 5.7, 6.7], "600 K": [9.5, 9.5, 9.6, 10], "900 K": [13, 13, 13, 14]}, "seebeck_mass_in_electron_masses": {"300 K": [7.9, 7.9, 7.9, 7.9], "600 K": [6.5, 6.5, 6.5, 6.2], "900 K": [5.1, 5.1, 5.1, 4.9]}, "highest_power_factor_over_relaxation_time_1e10_W_per_m_K2_s": {"300 K": 13, "600 K": 15, "900 K": 13}, "doping_at_that_power_factor_per_cm3": {"300 K": 9e+20, "600 K": 1e+21, "900 K": 1e+21}, "seebeck_coefficient_at_that_power_factor_microvolt_per_K": {"300 K": -184, "600 K": -230, "900 K": -250}, "gap_of_these_bands_eV": 3.66}, "structure": {"cell": {"a": 8.619, "c": 10.155}, "sites": [["Mg", "18f", 0.0423, 0.2698, 0.2075], ["W", "3a", 0, 0, 0], ["W", "3b", 0, 0, 0.5], ["O", "18f", 0.0211, 0.1862, 0.8859], ["O", "18f", 0.0248, 0.1979, 0.3974]], "relaxed_in": "r²SCAN", "starting_structure": "a calculated one from the Alexandria database"}, "ground_state": {"method": "r²SCAN", "program": "dft", "energy_above_hull_meV_per_atom": 33, "magnetic_order": "none"}, "notes_on_the_results": {"notes": ["The electrons are so heavy that they may hop rather than move in bands, which the calculation assumes.", "The bands have a gap of 3.66 eV, against a gap of 3.76 eV without spin–orbit coupling.", "Within 0.3 eV of their bottom, the conduction bands have minima at the zone-boundary point k = (0.5, 0.5, 0) (3 valleys), at Γ (one valley, 0.02 eV higher), at the zone-boundary point k = (0.5, 0.5, 0) (3 valleys, 0.07 eV higher) and at Γ (one valley, 0.23 eV higher). Here k is in the reciprocal axes of the conventional cell. Valleys with a barrier of under 15 meV between them count as one.", "The highest power factor is sought among the dopings of 10¹⁷ to 10²¹ per cm³ that give the coefficient the carriers' own sign, and leave the Fermi level within 0.5 eV of the gap. At 600 and 900 K it is still rising at one of those limits."], "on_the_method": {"known_error": "In our only tests with gaps over 1 eV in r²SCAN, on three oxides and TiCoSb, whose gaps reach 2.2 eV, it fell short of all 14 measured coefficients, typically by a third."}}, "run_times": {"this_property": ["r²SCAN+SOC single point with band energies, 2 runs (20 atoms, 54 k-points): 22 s (bands at 35 k-points) and 41 s (bands at 109 k-points) on 16 vCPUs (AMD EPYC).", "BoltzTraP2, band interpolation and Boltzmann transport (20 atoms, 20 bands, 104 irreducible k-points): 6 s on 4 vCPUs (AMD EPYC).", "BoltzTraP2, band interpolation and search for valleys (20 atoms, 20 bands, 104 irreducible k-points): 2 s on 4 vCPUs (AMD EPYC).", "Together these used 17 vCPU-minutes."]}}